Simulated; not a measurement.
{"title": "Diffusion of Mg through Ru₂Al₃, by Al vacancies", "series": ["Guests in Ru₂Al₃, on the Al site", "Mg in intermetallic compounds, on a host atom's site"], "method": "Plane-wave PAW DFT in our DFT code, in a neutral periodic cell of the ideal crystal, of fixed size, at 0 K, with no zero-point energy or spin–orbit coupling. The learned potential PET-MAD-S 1.6 proposed starting structures, and gives none of the values. r²SCAN relaxed them with quicker settings: a 2×2×2 k-mesh, a smearing of 0.2 eV, coarser grids, larger cores for a host's late metals, and plane waves that fade out around 390 eV. r²SCAN's energies are single points at those structures, on a 5×5×5 mesh (interpolated from a coarser one) with that cutoff at 450 eV and a search for lower electronic and magnetic states, and are extrapolated from a smearing of 0.1 eV to none. PBEsol, RPBE and optB86b-vdW gave single points on the coarse mesh, with spin only where r²SCAN has moments and with those structures stretched to each one's own lattice, and take r²SCAN's correction for the mesh.", "search": "The potential found 26 forms and tried 104 paths between them. r²SCAN then made 27 relaxations, screened the saddles that could matter by single points, and made 4 climbing-image elastic bands, from bent starts. No saddle's vibrations were calculated. The search allows one vacancy, within 5.0 Å of the guest, and at most one host atom on a wrong site, so it leaves out clusters of vacancies. This is diffusion through the perfect lattice, while in a real film grain boundaries are often much faster.", "definitions": "The migration barrier is the highest saddle of the lowest path found on which the guest can travel without end, over the defect's lowest form. The pair has to travel as a whole, so the vacancy must also get round the guest, or leave it and come back. A binding energy is positive where the two attract. The activation energies are the highest saddle over the lone guest on its site, with and without the cost of making the vacancy, and hold at low temperature while few guests are paired. But where a vacancy costs less than the binding energy, most guests on these sites are paired in equilibrium, so the one with equilibrium vacancies counts from the pair, and equals the migration barrier. Clusters aren't allowed for. A guest that prefers another sort of site has to pay that difference too. A removed host atom goes to a reservoir at either of two limits. Each is where the host meets that pure element (hexagonal close-packed Ru; face-centred cubic Al) or, if that comes first, where the other element's vacancies cost nothing. Each method has its own limits, which are named as in r²SCAN. These are outer bounds, which ignore antisites, the host's other compounds and any that the guest would form. A relaxation volume is by how much the defect would swell the crystal at a fixed shape (which the bulk modulus also assumes), and directions are on the conventional cell's three axes.", "known_errors": "Against measurements, the main method's activation energies with equilibrium vacancies, taken at a pure element's chemical potential or midway between the two and not at these records' narrower limits, were 51% off on average (2.25 eV, and at worst 101% too high, for Mo in MoSi₂) for 10 cases in TiC, ZrC, NbC, NiAl, MoSi₂, TiSi₂, CoSi₂ and TiN, and 9 were too high. That misses our mark for the values. The other functionals erred alike. The cell's size and the search's limits explain a part. The rest, which wasn't tested, is probably that real samples are off stoichiometry, and diffuse by clusters of defects or along boundaries. So diffusion in a real film may be many decades faster. The barrier wasn't checked apart from the other terms. In tests, a final mesh 1.6 times as dense moved 9 barriers by 0.01 eV on average (0.4% of their size, and 0.03 eV at most), and 21 vacancies' formation energies by 0.03 eV on average (1.4% of their size, and 0.13 eV at most). Cells of twice the size moved 14 barriers by 0.09 eV on average (3.0% of their size, and 0.39 eV at most), and 12 vacancies' formation energies by 0.07 eV on average (2.3% of their size, and 0.29 eV at most). VASP in our DFT code's place moved 7 barriers by 0.01 eV on average (0.3% of their size, and 0.02 eV at most), and 4 vacancies' formation energies by 0.01 eV on average (0.3% of their size, and 0.02 eV at most). The search can miss a lower path or form. Of 53 routes that a test searched again, twice as hard and with other potentials, 4 ended with a saddle or a resting form over 0.1 eV lower, and 2 with one that much higher, by up to 23% of the barrier. Binding energies are less sure in proportion. The denser mesh moved 7 of them by 0.03 eV on average (9% of their size, and 0.06 eV at most), and the larger cells moved 10 by 0.04 eV (10%, and 0.14 eV at most).", "doubts": ["Some of these results are doubtful; see the notes after them."], "host": {"name": "Ru₂Al₃", "structure": "Os₂Al₃ type", "space_group": "I4/mmm (139)", "r²SCAN lattice constants, Å": [3.077, 3.077, 14.287], "r²SCAN bulk modulus, GPa": 194, "supercell": "125 sites, at least 13.01 Å from their images", "formation energy, eV per atom": {"r²SCAN": -0.77, "PBEsol": -0.67, "RPBE": -0.67, "optB86b-vdW": -0.67}, "r²SCAN mean Bader charges, e": {"Ru": -2.96, "Al": 1.98}, "r²SCAN chemical potentials, in eV from the pure elements'": {"Ru-rich": {"Ru": 0.0, "Al": -1.28}, "Al-rich": {"Ru": -1.91, "Al": 0.0}}}, "values": {"migration barrier, eV": {"r²SCAN": 1.15, "PBEsol": 1.04, "RPBE": 1.0, "optB86b-vdW": 0.98}, "vacancy's formation energy, eV": {"against pure Al": {"r²SCAN": 3.28, "PBEsol": 3.15, "RPBE": 2.89, "optB86b-vdW": 2.98}, "Ru-rich": {"r²SCAN": 2.0, "PBEsol": 2.03, "RPBE": 1.77, "optB86b-vdW": 1.87}, "Al-rich": {"r²SCAN": 3.28, "PBEsol": 3.15, "RPBE": 2.89, "optB86b-vdW": 2.98}}, "activation energy with equilibrium vacancies, eV": {"Ru-rich": {"r²SCAN": 3.0, "PBEsol": 2.93, "RPBE": 2.63, "optB86b-vdW": 2.73}, "Al-rich": {"r²SCAN": 4.28, "PBEsol": 4.05, "RPBE": 3.75, "optB86b-vdW": 3.85}}, "binding energy of the lowest pair, eV": {"r²SCAN": 0.15, "PBEsol": 0.13, "RPBE": 0.14, "optB86b-vdW": 0.12}, "activation energy at a fixed concentration of vacancies, eV": {"r²SCAN": 1.0, "PBEsol": 0.9, "RPBE": 0.86, "optB86b-vdW": 0.86}, "the path's highest hop that moves the guest": {"in which": "the guest moves 2.26 Å", "its top over the lowest pair, eV": {"r²SCAN": 0.58, "PBEsol": 0.51, "RPBE": 0.48, "optB86b-vdW": 0.5}}, "directions": "That barrier is for travel within the (0 0 1) plane or any equivalent. A vacancy that goes further than 5.0 Å from the guest wasn't tried, and might open more directions at that barrier.", "migration barrier in all three dimensions (an upper bound), eV": {"r²SCAN": 3.69, "PBEsol": 3.61, "RPBE": 3.29, "optB86b-vdW": 3.42}, "agreement": "r²SCAN, PBEsol, RPBE and optB86b-vdW put the migration barrier from 0.98 to 1.15 eV, a spread of 15% of r²SCAN's value."}, "rates": {"about": "Each is log₁₀ of a rate in s⁻¹, as ν exp(−E/kT) with that functional's energy. ν is 5.8 THz, the frequency in a sine-shaped well of the limiting hop's r²SCAN height, length and mass. That leaves out the entropy and the number of equivalent hops, which can add two or more decades, and an error of 0.1 eV is 0.75 decades at 400 °C.", "one pair's passages over the highest saddle": {"100 °C": {"r²SCAN": -2.7, "PBEsol": -1.2, "RPBE": -0.7, "optB86b-vdW": -0.5}, "400 °C": {"r²SCAN": 4.2, "PBEsol": 5.0, "RPBE": 5.3, "optB86b-vdW": 5.4}, "800 °C": {"r²SCAN": 7.4, "PBEsol": 7.9, "RPBE": 8.1, "optB86b-vdW": 8.1}}}, "the lowest form, in r²SCAN": {"form": "The guest is on a site of Al, 0.22 Å from its centre. Empty site: Al (2.5 Å from the guest).", "guest's nearest atoms' distances, Å": {"Ru": [2.61, 2.61, 2.61, 2.75, 2.85], "Al": [2.68, 2.68, 2.76, 2.86, 2.86, 2.9, 3.18, 3.18]}, "guest's Bader charge, e": 1.59, "guest's Bader volume, Å³": 5.1, "guest's moment, μB": 0.0, "relaxation volume, Å³": -3.2, "atoms around the guest (x y z from it, Å)": "Ru -1.43 -1.67 1.41; Ru 1.67 1.43 1.41; Ru -1.44 1.44 1.64; Al 1.68 1.41 -1.54; Al -1.41 -1.68 -1.54; Ru 1.68 -1.68 1.39; Al 1.64 -1.64 -1.51; Ru 0.12 -0.12 -2.85; Al 0.06 2.86 0.10; Al -2.86 -0.06 0.10; Al 0.17 -0.17 2.89; Al 3.18 -0.13 0.13; Al 0.13 -3.18 0.13"}, "the highest saddle, in r²SCAN": {"on a hop in which": "an atom of Al moves 2.49 Å", "that atom's nearest atoms' distances, Å": {"Ru": [2.45, 2.48, 3.02, 3.1, 3.13, 3.17], "Al": [2.57, 2.58, 2.62, 3.17], "Mg": [2.62]}, "guest's nearest atoms' distances, Å": {"Ru": [2.55, 2.58, 2.58, 2.67, 2.85], "Al": [2.62, 2.69, 2.69, 2.79, 2.8, 2.94, 2.99, 3.06]}, "guest's Bader charge, e": 1.58, "guest's Bader volume, Å³": 4.8, "guest's moment, μB": 0.0, "relaxation volume, Å³": -3.1, "atoms around the guest (x y z from it, Å)": "Ru -1.51 -1.55 1.34; Ru 1.68 1.52 1.25; Ru -1.52 1.60 1.35; Al 2.36 -0.80 -0.81; Ru 1.63 -1.54 1.45; Al -1.50 -1.54 -1.62; Al -1.47 1.57 -1.61; Al 1.64 1.59 -1.60; Al 0.05 0.05 2.80; Ru 0.12 -0.01 -2.84; Al 0.15 -2.93 -0.01; Al -2.99 0.03 0.05; Al 0.07 3.06 0.04"}, "path": {"about": "Energies here are r²SCAN's with the quicker settings, over form A, which is the lowest with the final ones. These hops can be repeated without end, and each round advances the guest by 1.54 Å along [1 0 0] on average.", "forms": {"A": {"energy, eV": 0.0, "form": "The guest is on a site of Al, 0.22 Å from its centre. Empty site: Al (2.5 Å from the guest)."}, "B": {"energy, eV": 0.32, "form": "The guest is on a site of Al, 0.01 Å from its centre. Empty site: Al (3.1 Å from the guest)."}}, "hops": [{"from": "A", "to": "B", "in which": "an atom of Al moves 2.49 Å", "top, eV": 1.16}, {"from": "B", "to": "A", "in which": "an atom of Al moves 2.49 Å", "top, eV": 1.16}, {"from": "A", "to": "A", "in which": "the guest moves 2.26 Å", "top, eV": 0.57}]}, "notes_on_the_results": {"doubts": ["A host atom's hop limits the path, and atoms can take wrong sites well under its top. Cycles with two host atoms on wrong sites weren't tried, so the barrier is an upper bound."]}, "run_times": ["r²SCAN relaxation of the perfect supercell, in our DFT code (125 atoms): 48 s on 16 vCPUs (AMD EPYC).", "r²SCAN single points at the full cutoff, on the fine mesh with a search for lower electronic states, and on the coarse mesh, in our DFT code, 7 runs (124 to 125 atoms): 28 to 31 s each on one H100.", "single points in PBEsol, RPBE, optB86b-vdW, in our DFT code, 4 runs (124 to 125 atoms): 12 to 31 s each on one H100.", "relaxations of a reference crystal or molecule in each functional, in our DFT code, 8 runs (1 to 5 atoms): 5 to 53 s each on 8 vCPUs (AMD EPYC).", "a search for forms and paths with the learned potential PET-MAD-S 1.6, which only proposes structures (124 atoms): 1,317 s on 8 vCPUs (AMD EPYC).", "a stretch of the search for the lowest path, which is many r²SCAN relaxations and elastic bands, in our DFT code (124 atoms): 150 s on one H100.", "a search for single sites' forms with the learned potential PET-MAD-S 1.6, which only proposes structures, 2 runs (124 to 125 atoms): 160 to 643 s each on 4 vCPUs (AMD EPYC).", "r²SCAN relaxations of one site, in our DFT code, 2 runs (124 to 125 atoms): 164 to 258 s each on 8 vCPUs (AMD EPYC, Intel Xeon 6975P-C)."]}